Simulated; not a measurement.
{"material": "Yb₃Ge₅ on diamond(001)", "family": "contacts to diamond", "design": {"semiconductor": "diamond", "face": "(001)", "contact": "Yb3Ge5", "termination": null}, "name": "Yb₃Ge₅ on diamond(001)", "semiconductor": "diamond", "semiconductor_face": "(001)", "contact": "Yb3Ge5", "contact_structure": "AlB₂ type with ordered vacancies", "contact_space_group": "P-62m", "spin": "none, so any magnetic order is left out", "terminating_element": null, "segregated_element": null, "method": "Periodic cells of alternating semiconductor and contact, each with two interfaces and its own orientation of the contact, which takes the strain. The learned potential PET-MAD chose each cell's endings and arrangement. Our DFT code then relaxed all but the semiconductor's middle in r²SCAN (PAW, 480 eV). A barrier joins r²SCAN's Fermi level to the bulk's HSE06 band edges through the electrostatic potential in that middle, with spin–orbit coupling in the valence edge. It and the interface energy are means of the cell's two interfaces. The interface energy is against the bulk semiconductor and the strained contact, whose strain energy is the learned potential's, at the chemical potentials given, which are in the middle of any range that is left free, and against the pure element for any added atoms. That with no reservoir has each cell at the potentials that favour it least, of those that the two crystals allow. A relaxation has settled once its forces are under 0.12 eV/Å and the next step promises under 0.03 eV, or once they are under 0.35 eV/Å and two steps have gained under 0.03 eV.", "check_against_measurements": {"summary": "This method failed its comparison with measurements on such contacts. Against published hole barriers of 38 contacts on bare or terminated diamond, it was 0.62 eV off (root mean square), and 0.31 eV too high on average. The difference between two contacts or terminations was 0.66 eV off, which ties with the 0.67 eV of predicting none. Compounds and interface energies are unchecked. That comparison came before terminated faces were made to keep their order, and a rerun of most of those cases was no better. The calculated gap is 5.30 eV, against a measured 5.47 (as quoted by Baumann and Nemanich, Journal of Applied Physics 83, 2072, 1998). So these values are this method's, and aren't known to be a real contact's.", "properties": {}}, "notes": ["with one cell, the barrier is that of the arrangement found, and another search could give a different one", "every interface is clean and at 0 K; the search lets the outer 3 to 4 Å of each crystal mix, which for a reactive metal can take up most or all of the contact, as that may be only 11 Å thick", "the search is short and can miss the lowest arrangement, and the barriers have no image lowering or band bending", "the k-mesh is shifted to leave out the zone's centre, so states at a band's very edge aren't sampled; a negative barrier means that the Fermi level lies in the band, and its size is rough", "VASP supplied the band edges' small steps from the k-mesh to the true extrema, and the spin–orbit shift"], "caution": "Some of these results are doubtful; see the notes after them.", "electron_barrier_eV": 4.34, "hole_barrier_eV": 0.96, "hse06_band_gap_eV": 5.3, "interface_energy_J_per_m2": 4.3, "interface_energy_with_no_reservoir_J_per_m2": 4.43, "values_are": "means over the cells", "cells_without_a_result": 0, "barrier_standard_error_eV": 0.14, "barrier_standard_error_is": "from the 0.14 eV by which such a contact's cells usually scatter", "chemical_potentials_against_the_elements_eV": {"C": 0.0, "Yb": -0.88, "Ge": -0.53}, "cells": [{"contact_face": "(10-11)", "contact_strains_percent": [3.7, -2.1], "area_angstrom2": 50.7, "formula": "C159Ge20Yb13", "electron_barrier_eV": 4.34, "hole_barrier_eV": 0.96, "interface_energy_J_per_m2": 4.3, "k_mesh": [4, 4, 1], "largest_force_eV_per_angstrom": 0.343, "relaxation_settled": true, "thickest_mixed_layer_angstrom": 0.0, "contact_atoms": 33, "contact_atoms_over_3.6_angstrom_from_the_semiconductors": 23, "structure_from_the_learned_potential": {"lattice_angstrom": [[-5.035, 5.035, 0.0], [-2.518, -7.553, 0.0], [-1.009, -0.833, 33.465]], "species": ["Ge", "Ge", "Ge", "Yb", "Yb", "Yb", "Ge", "Ge", "C", "C", "C", "C", "C", "C", "C", "C", "C", "C", "C", "C", "C", "C", "C", "C", "C", "C", "C", "C", "C", "C", "C", "C", "C", "C", "C", "C", "C", "C", "C", "C", "C", "C", "C", "C", "C", "C", "C", "C", "C", "C", "C", "C", "C", "C", "C", "C", "C", "C", "C", "C", "C", "C", "C", "C", "C", "C", "C", "C", "C", "C", "C", "C", "C", "C", "C", "C", "C", "C", "C", "C", "C", "C", "C", "C", "C", "C", "C", "C", "C", "C", "C", "C", "C", "C", "C", "C", "C", "C", "C", "C", "C", "C", "C", "C", "C", "C", "C", "C", "C", "C", "C", "C", "C", "C", "C", "C", "C", "C", "C", "C", "C", "C", "C", "C", "C", "C", "C", "C", "C", "C", "C", "C", "C", "C", "C", "C", "C", "C", "C", "C", "C", "C", "C", "C", "C", "C", "C", "C", "C", "C", "C", "C", "C", "C", "C", "C", "C", "C", "C", "C", "C", "C", "C", "C", "C", "C", "C", "Yb", "Ge", "Ge", "Ge", "Yb", "Yb", "Ge", "Ge", "Yb", "Ge", "Ge", "Yb", "Ge", "Yb", "Ge", "Ge", "Yb", "Ge", "Ge", "Yb", "Ge", "Yb", "Ge", "Ge", "Yb"], "cartesian_positions_angstrom": [[-1.335, -2.407, -12.326], [-7.125, -1.462, -11.71], [-5.322, -3.491, -11.678], [-2.456, 1.383, -10.072], [-2.694, -3.73, -9.972], [-5.149, 3.687, -9.62], [-3.741, -1.061, -9.4], [-6.151, -1.089, -9.378], [-3.771, -2.498, -8.037], [-6.297, -2.447, -8.02], [-1.268, -2.989, -7.986], [-3.779, 2.053, -7.968], [-1.244, 0.47, -7.948], [-3.756, -5.461, -7.926], [-3.769, 0.414, -7.908], [-6.315, 0.405, -7.9], [-5.034, -2.534, -7.23], [-2.536, -2.591, -7.188], [-2.498, -7.489, -7.177], [-5.041, 2.403, -7.158], [-2.52, 2.411, -7.139], [-2.489, 0.095, -7.113], [-2.534, -5.039, -7.092], [-5.037, 0.095, -7.093], [-5.056, 3.763, -6.306], [-2.492, -1.251, -6.298], [-5.051, -3.81, -6.294], [-5.026, -1.229, -6.262], [-2.588, -3.788, -6.195], [-2.453, -6.276, -6.183], [-2.51, 1.253, -6.127], [-5.042, 1.263, -6.135], [-3.788, 3.769, -5.394], [-3.767, -1.258, -5.381], [-1.26, -1.264, -5.382], [-3.81, -3.78, -5.341], [-6.264, -1.256, -5.332], [-1.279, -3.777, -5.311], [-3.752, -6.289, -5.309], [-3.778, 1.264, -5.284], [-6.286, -2.523, -4.466], [-3.785, -2.514, -4.462], [-1.248, -0.005, -4.454], [-1.268, -2.513, -4.451], [-3.78, 2.528, -4.445], [-3.78, -5.032, -4.436], [-3.771, -0.007, -4.444], [-6.293, -0.0, -4.434], [-2.518, -5.036, -3.561], [-2.518, -2.518, -3.561], [-2.518, 0.0, -3.561], [-5.036, -2.518, -3.561], [-5.036, 0.0, -3.561], [-5.036, 2.518, -3.561], [-2.518, -7.553, -3.561], [-5.036, -5.036, -3.561], [-2.518, -3.777, -2.67], [-2.518, -1.259, -2.67], [-2.518, 1.259, -2.67], [-5.036, -1.259, -2.67], [-5.036, 1.259, -2.67], [-5.036, 3.777, -2.67], [-2.518, -6.294, -2.67], [-5.036, -3.777, -2.67], [-6.294, -1.259, -1.78], [-6.294, 1.259, -1.78], [-1.259, -1.259, -1.78], [-3.777, -3.777, -1.78], [-3.777, -1.259, -1.78], [-3.777, 1.259, -1.78], [-6.294, -3.777, -1.78], [-1.259, 1.259, -1.78], [-6.294, 0.0, -0.89], [-1.259, -2.518, -0.89], [-1.259, 0.0, -0.89], [-3.777, -2.518, -0.89], [-3.777, 0.0, -0.89], [-3.777, 2.518, -0.89], [-6.294, -2.518, -0.89], [-3.777, -5.036, -0.89], [-5.036, -2.518, 0.0], [-5.036, 0.0, 0.0], [-5.036, 2.518, 0.0], [-2.518, -5.036, 0.0], [-2.518, -2.518, 0.0], [-2.518, 0.0, 0.0], [-5.036, -5.036, 0.0], [-2.518, -7.553, 0.0], [-5.036, -1.259, 0.89], [-5.036, 1.259, 0.89], [-5.036, 3.777, 0.89], [-2.518, -3.777, 0.89], [-2.518, -1.259, 0.89], [-2.518, 1.259, 0.89], [-5.036, -3.777, 0.89], [-2.518, -6.294, 0.89], [-3.777, -3.777, 1.78], [-3.777, -1.259, 1.78], [-3.777, 1.259, 1.78], [-6.294, -1.259, 1.78], [-6.294, 1.259, 1.78], [-1.259, -1.259, 1.78], [-1.259, 1.259, 1.78], [-6.294, -3.777, 1.78], [-3.777, -2.518, 2.67], [-3.777, 0.0, 2.67], [-3.777, 2.518, 2.67], [-6.294, 0.0, 2.67], [-1.259, -2.518, 2.67], [-1.259, 0.0, 2.67], [-3.777, -5.036, 2.67], [-6.294, -2.518, 2.67], [-2.518, -5.036, 3.561], [-2.518, -2.518, 3.561], [-2.518, 0.0, 3.561], [-5.036, -2.518, 3.561], [-5.036, 0.0, 3.561], [-5.036, 2.518, 3.561], [-2.518, -7.553, 3.561], [-5.036, -5.036, 3.561], [-5.034, -1.268, 4.445], [-2.522, -6.295, 4.438], [-2.52, 1.263, 4.445], [-5.041, 1.269, 4.449], [-2.512, -1.268, 4.453], [-5.032, 3.773, 4.456], [-5.038, -3.776, 4.459], [-2.52, -3.769, 4.457], [-6.295, -1.267, 5.321], [-1.266, 1.265, 5.329], [-3.783, 1.274, 5.331], [-3.771, -1.276, 5.335], [-1.244, -1.268, 5.349], [-1.267, -3.771, 5.348], [-3.787, -3.764, 5.35], [-3.771, 3.777, 5.358], [-3.779, 0.001, 6.162], [-6.311, -0.015, 6.188], [-1.247, -0.003, 6.203], [-3.821, -5.03, 6.217], [-6.264, -2.508, 6.229], [-3.767, -2.516, 6.285], [-1.257, -2.512, 6.281], [-3.794, 2.519, 6.28], [-2.532, 0.001, 7.024], [-5.037, 0.006, 7.02], [-2.609, -5.058, 7.067], [-7.482, -2.502, 7.089], [-2.529, 2.515, 7.187], [-5.012, -2.502, 7.197], [-2.508, -2.521, 7.22], [-5.057, 2.519, 7.221], [-2.412, -3.868, 7.931], [-2.533, -6.283, 7.976], [-2.544, 1.172, 7.995], [-5.027, -1.145, 8.012], [-5.049, 1.173, 8.035], [-5.065, -3.768, 8.051], [-2.53, -1.156, 8.062], [-5.016, 3.852, 8.094], [-1.269, 0.843, 8.745], [-6.352, 0.758, 8.751], [-6.327, -0.829, 8.803], [-1.26, -0.736, 8.816], [-3.792, 0.845, 8.847], [-3.788, -0.834, 8.866], [-6.234, -3.746, 9.005], [-3.538, -3.706, 10.231], [-3.784, 2.278, 10.344], [-6.286, -2.164, 10.378], [-1.221, 0.366, 10.689], [-4.241, -0.356, 11.396], [-0.673, -1.865, 12.503], [-1.869, -4.751, 12.881], [-3.572, -2.868, 13.134], [-2.148, 1.915, 13.564], [-4.877, 0.676, 14.333], [-2.878, -0.861, 14.543], [-5.932, -2.061, 14.947], [-4.788, 2.883, 15.461], [-2.412, -3.584, 15.993], [-3.605, -6.667, 16.455], [-5.188, -4.681, 16.765], [-3.871, 0.152, 17.411], [-6.641, -1.086, 17.899], [-4.618, -2.66, 18.1], [-5.113, 3.742, 18.667], [-1.497, -3.87, 18.889], [-4.174, -5.339, 19.697], [-2.518, -0.745, 20.507], [-4.698, 1.229, 20.675], [-5.35, -1.66, 20.986]]}, "structure_relaxed_in_r2scan": {"lattice_angstrom": [[-5.035, 5.035, 0.0], [-2.518, -7.553, 0.0], [-0.902, -0.774, 32.515]], "species": ["Ge", "Ge", "Ge", "Yb", "Yb", "Yb", "Ge", "Ge", "C", "C", "C", "C", "C", "C", "C", "C", "C", "C", "C", "C", "C", "C", "C", "C", "C", "C", "C", "C", "C", "C", "C", "C", "C", "C", "C", "C", "C", "C", "C", "C", "C", "C", "C", "C", "C", "C", "C", "C", "C", "C", "C", "C", "C", "C", "C", "C", "C", "C", "C", "C", "C", "C", "C", "C", "C", "C", "C", "C", "C", "C", "C", "C", "C", "C", "C", "C", "C", "C", "C", "C", "C", "C", "C", "C", "C", "C", "C", "C", "C", "C", "C", "C", "C", "C", "C", "C", "C", "C", "C", "C", "C", "C", "C", "C", "C", "C", "C", "C", "C", "C", "C", "C", "C", "C", "C", "C", "C", "C", "C", "C", "C", "C", "C", "C", "C", "C", "C", "C", "C", "C", "C", "C", "C", "C", "C", "C", "C", "C", "C", "C", "C", "C", "C", "C", "C", "C", "C", "C", "C", "C", "C", "C", "C", "C", "C", "C", "C", "C", "C", "C", "C", "C", "C", "C", "C", "C", "C", "Yb", "Ge", "Ge", "Ge", "Yb", "Yb", "Ge", "Ge", "Yb", "Ge", "Ge", "Yb", "Ge", "Yb", "Ge", "Ge", "Yb", "Ge", "Ge", "Yb", "Ge", "Yb", "Ge", "Ge", "Yb"], "cartesian_positions_angstrom": [[-1.499, -2.243, -12.042], [-7.29, -1.369, -11.585], [-5.292, -3.464, -11.565], [-2.377, 1.414, -9.864], [-2.708, -3.712, -9.78], [-5.105, 3.68, -9.487], [-3.723, -1.032, -9.409], [-6.151, -1.075, -9.372], [-3.772, -2.511, -8.018], [-6.295, -2.476, -8.017], [-1.269, -2.964, -7.991], [-3.769, 2.089, -7.98], [-1.253, 0.388, -7.977], [-3.754, -5.35, -7.954], [-3.766, 0.395, -7.909], [-6.304, 0.405, -7.904], [-5.037, -2.553, -7.222], [-2.533, -2.571, -7.162], [-2.506, -7.505, -7.178], [-5.037, 2.403, -7.146], [-2.51, 2.435, -7.135], [-2.494, 0.085, -7.111], [-2.526, -5.026, -7.093], [-5.031, 0.088, -7.097], [-5.052, 3.757, -6.308], [-2.488, -1.244, -6.29], [-5.048, -3.81, -6.283], [-5.025, -1.233, -6.27], [-2.579, -3.78, -6.197], [-2.47, -6.274, -6.2], [-2.5, 1.262, -6.146], [-5.044, 1.259, -6.133], [-3.788, 3.764, -5.391], [-3.762, -1.261, -5.383], [-1.252, -1.26, -5.376], [-3.806, -3.781, -5.34], [-6.27, -1.261, -5.344], [-1.283, -3.777, -5.308], [-3.754, -6.289, -5.312], [-3.772, 1.262, -5.293], [-6.288, -2.527, -4.468], [-3.786, -2.517, -4.462], [-1.247, -0.002, -4.452], [-1.266, -2.513, -4.453], [-3.779, 2.523, -4.445], [-3.779, -5.032, -4.439], [-3.774, -0.006, -4.446], [-6.294, -0.001, -4.438], [-2.518, -5.036, -3.561], [-2.518, -2.518, -3.561], [-2.518, 0.0, -3.561], [-5.036, -2.518, -3.561], [-5.036, 0.0, -3.561], [-5.036, 2.518, -3.561], [-2.518, -7.553, -3.561], [-5.036, -5.036, -3.561], [-2.518, -3.777, -2.67], [-2.518, -1.259, -2.67], [-2.518, 1.259, -2.67], [-5.036, -1.259, -2.67], [-5.036, 1.259, -2.67], [-5.036, 3.777, -2.67], [-2.518, -6.294, -2.67], [-5.036, -3.777, -2.67], [-6.294, -1.259, -1.78], [-6.294, 1.259, -1.78], [-1.259, -1.259, -1.78], [-3.777, -3.777, -1.78], [-3.777, -1.259, -1.78], [-3.777, 1.259, -1.78], [-6.294, -3.777, -1.78], [-1.259, 1.259, -1.78], [-6.294, 0.0, -0.89], [-1.259, -2.518, -0.89], [-1.259, 0.0, -0.89], [-3.777, -2.518, -0.89], [-3.777, 0.0, -0.89], [-3.777, 2.518, -0.89], [-6.294, -2.518, -0.89], [-3.777, -5.036, -0.89], [-5.036, -2.518, 0.0], [-5.036, 0.0, 0.0], [-5.036, 2.518, 0.0], [-2.518, -5.036, 0.0], [-2.518, -2.518, 0.0], [-2.518, 0.0, 0.0], [-5.036, -5.036, 0.0], [-2.518, -7.553, 0.0], [-5.036, -1.259, 0.89], [-5.036, 1.259, 0.89], [-5.036, 3.777, 0.89], [-2.518, -3.777, 0.89], [-2.518, -1.259, 0.89], [-2.518, 1.259, 0.89], [-5.036, -3.777, 0.89], [-2.518, -6.294, 0.89], [-3.777, -3.777, 1.78], [-3.777, -1.259, 1.78], [-3.777, 1.259, 1.78], [-6.294, -1.259, 1.78], [-6.294, 1.259, 1.78], [-1.259, -1.259, 1.78], [-1.259, 1.259, 1.78], [-6.294, -3.777, 1.78], [-3.777, -2.518, 2.67], [-3.777, 0.0, 2.67], [-3.777, 2.518, 2.67], [-6.294, 0.0, 2.67], [-1.259, -2.518, 2.67], [-1.259, 0.0, 2.67], [-3.777, -5.036, 2.67], [-6.294, -2.518, 2.67], [-2.518, -5.036, 3.561], [-2.518, -2.518, 3.561], [-2.518, 0.0, 3.561], [-5.036, -2.518, 3.561], [-5.036, 0.0, 3.561], [-5.036, 2.518, 3.561], [-2.518, -7.553, 3.561], [-5.036, -5.036, 3.561], [-5.036, -1.266, 4.446], [-2.519, -6.295, 4.441], [-2.524, 1.262, 4.449], [-5.037, 1.27, 4.454], [-2.508, -1.266, 4.456], [-5.024, 3.77, 4.458], [-5.034, -3.776, 4.458], [-2.525, -3.769, 4.458], [-6.295, -1.263, 5.327], [-1.263, 1.257, 5.329], [-3.785, 1.266, 5.347], [-3.773, -1.276, 5.334], [-1.237, -1.263, 5.356], [-1.267, -3.773, 5.347], [-3.786, -3.772, 5.361], [-3.764, 3.779, 5.363], [-3.778, -0.008, 6.184], [-6.305, -0.006, 6.193], [-1.237, -0.002, 6.215], [-3.814, -5.045, 6.224], [-6.263, -2.51, 6.236], [-3.761, -2.512, 6.28], [-1.246, -2.514, 6.282], [-3.782, 2.52, 6.282], [-2.521, -0.007, 7.039], [-5.047, 0.004, 7.045], [-2.6, -5.058, 7.073], [-7.475, -2.511, 7.114], [-2.522, 2.503, 7.188], [-5.008, -2.502, 7.181], [-2.496, -2.52, 7.212], [-5.039, 2.516, 7.233], [-2.412, -3.87, 7.942], [-2.518, -6.284, 7.98], [-2.535, 1.165, 8.012], [-5.032, -1.164, 8.013], [-5.042, 1.18, 8.064], [-5.035, -3.771, 8.027], [-2.522, -1.168, 8.062], [-4.992, 3.841, 8.116], [-1.253, 0.848, 8.757], [-6.362, 0.776, 8.798], [-6.321, -0.837, 8.812], [-1.25, -0.755, 8.831], [-3.78, 0.844, 8.87], [-3.791, -0.889, 8.891], [-6.172, -3.735, 9.02], [-3.693, -3.516, 10.092], [-3.727, 2.291, 10.368], [-6.311, -2.14, 10.38], [-1.237, 0.382, 10.669], [-4.316, -0.261, 11.225], [-0.843, -1.946, 12.233], [-1.97, -4.778, 12.716], [-3.659, -2.871, 12.891], [-2.259, 1.948, 13.282], [-4.94, 0.743, 14.074], [-2.868, -0.852, 14.23], [-5.937, -2.002, 14.596], [-4.927, 3.053, 15.073], [-2.454, -3.552, 15.579], [-3.612, -6.683, 15.973], [-5.206, -4.59, 16.246], [-3.9, 0.298, 16.922], [-6.657, -0.976, 17.368], [-4.599, -2.524, 17.53], [-5.012, 3.83, 18.157], [-1.462, -3.698, 18.283], [-4.112, -5.185, 19.016], [-2.561, -0.65, 19.612], [-4.664, 1.278, 20.039], [-5.38, -1.532, 20.258]]}}], "notes_on_the_results": {"notes": ["the search could add or remove atoms at the chemical potentials given, as if from a reservoir, and the interface energy includes what that gained; had the two crystals been their only source, with pure elements left over, the same cells would give 4.43 J/m², or less if those elements reacted in turn", "the learned potential has this contact's own cell up to 6% from r²SCAN's, so its choice of cells, and the strain energy that the interface energy rests on, are less sure"]}, "run_times": ["structure search with the learned potential PET-MAD (192 atoms): 2,317 s on 16 vCPUs (AMD EPYC).", "r²SCAN relaxation in our DFT code (192 atoms): 3,628 s on 16 vCPUs (AMD EPYC).", "r²SCAN single point in our DFT code (192 atoms): 1,092 s on 16 vCPUs (AMD EPYC)."]}